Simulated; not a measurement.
{"material": "amorphous W₅₉Cu₂₉Al₁₂", "nominal_atomic_percent": {"Al": 12.0, "Cu": 29.0, "W": 59.0}, "how_its_cells_were_made": "The learned potential PET-MAD-S 1.6 cooled 6 melts of about 100 atoms (starting temperature 2900 to 3300 K) at 32 to 98 K/ps, with its pressure corrected to DFT's, to 45% of their starting temperature, and then to 300 K in a few ps. VASP, in r²SCAN at one k-point, without spin, then relaxed each glass's atoms and volume at 0 K. So fast a quench leaves more disorder than a real glass has, and the composition may really crystallise or unmix.", "cell": "Number 4 of 5. One cell's values scatter about the glass's.", "atoms_in_the_cell": {"Al": 12, "Cu": 28, "W": 58}, "structure": {"method": "A learned potential's quench, relaxed in r²SCAN by VASP.", "cubic_cell_side_angstrom": 11.341, "positions_angstrom": {"Al": [[9.63, 5.07, 3.31], [6.47, 3.84, 5.85], [3.61, 4.06, 11.09], [10.47, 2.29, 6.48], [9.52, 9.55, 4.03], [5.69, 1.81, 7.53], [1.7, 2.2, 5.68], [4.27, 1.57, 9.81], [11.22, 6.19, 5.48], [5.98, 7.65, 4.21], [2.38, 5.79, 1.5], [3.64, 2.57, 2.09]], "Cu": [[8.02, 2.43, 7.05], [8.86, 0.19, 2.96], [7.26, 4.83, 3.71], [6.54, 0.62, 9.88], [1.51, 2.22, 3.22], [4.89, 4.74, 1.68], [3.13, 5.6, 9.17], [4.65, 10.9, 8.37], [7.76, 8.72, 2.53], [2.12, 11.16, 5.07], [7.46, 1.89, 2.37], [4.13, 2.44, 5.0], [4.04, 6.71, 3.07], [11.29, 3.62, 4.62], [8.28, 6.94, 4.07], [1.39, 3.56, 1.24], [0.31, 7.63, 1.52], [6.68, 6.31, 6.1], [0.68, 5.45, 3.12], [6.49, 6.47, 2.05], [2.78, 3.23, 8.95], [5.22, 3.74, 9.04], [4.92, 4.99, 4.4], [5.72, 3.08, 3.24], [10.57, 7.51, 3.58], [2.7, 9.42, 6.64], [9.13, 6.95, 1.58], [3.18, 1.36, 7.33]], "W": [[3.84, 9.34, 4.17], [5.76, 9.28, 9.97], [10.94, 11.13, 10.14], [1.73, 6.88, 7.27], [2.29, 11.1, 9.23], [8.33, 10.1, 10.23], [4.35, 7.04, 11.3], [4.72, 11.17, 5.8], [2.78, 11.24, 2.45], [7.33, 7.79, 11.32], [6.31, 5.28, 10.79], [2.37, 4.83, 4.91], [5.27, 0.44, 2.82], [1.97, 1.48, 11.22], [2.77, 8.49, 1.69], [5.26, 9.05, 1.82], [4.1, 10.75, 0.16], [10.12, 2.68, 2.25], [6.93, 10.81, 1.02], [7.52, 5.05, 8.22], [11.31, 8.94, 5.93], [3.86, 4.44, 6.84], [7.24, 10.62, 7.6], [1.57, 7.18, 10.64], [6.67, 1.28, 5.02], [0.9, 8.99, 8.67], [0.61, 2.01, 8.69], [9.86, 3.89, 8.43], [9.11, 5.59, 10.38], [10.39, 6.72, 8.01], [7.81, 7.73, 8.69], [1.28, 9.77, 0.16], [1.06, 4.35, 7.26], [6.83, 10.13, 4.59], [5.38, 6.54, 8.52], [7.78, 2.99, 9.94], [3.54, 8.31, 8.88], [10.31, 8.03, 10.52], [8.09, 4.11, 1.12], [8.75, 1.14, 0.3], [0.45, 11.3, 7.12], [0.75, 9.81, 3.11], [9.27, 1.02, 8.74], [9.79, 9.69, 1.16], [8.62, 8.21, 6.2], [0.74, 4.73, 9.96], [9.06, 0.05, 5.89], [9.08, 4.82, 6.04], [9.76, 9.63, 8.07], [5.54, 8.82, 6.84], [3.95, 6.98, 5.92], [5.86, 2.38, 0.42], [11.1, 0.66, 4.37], [0.03, 0.53, 1.45], [1.85, 7.61, 4.39], [10.87, 5.27, 0.83], [8.8, 2.64, 4.43], [10.61, 2.75, 10.93]]}}, "density": {"method": "The volume that VASP's r²SCAN gave after the learned potential's quench.", "known_error": "Against 31 measured amorphous metals it was 3% high on average, and its root-mean-square error in a change was 9%.", "g_per_cm3": 14.5}, "resistivity": {"method": "Calculated by the Kubo–Greenwood formula, in r²SCAN without spin, by our plane-wave PAW DFT code, at 500 eV on a shifted 3×3×3 mesh. The formula's delta function is broadened to a half-width of 0.1 eV at 1/e of its height. The conductivity is averaged over the axes. The structure is VASP's relaxed one, with no thermal motion, so the temperature enters only by the Fermi function. Spin–orbit coupling, localisation beyond the cell, and a real sample's impurities, voids and surfaces are left out.", "known_error": "It narrowly missed our bar on 93 measured amorphous metals with under 40% of Mn, Fe and Co. It was about 10% low on average, and the root-mean-square error of the logarithm was 26% (32% among films), against 53% for one constant. By a split made afterwards, the 71 that are based on transition metals give 21% against 28%, with 83% of clearly different pairs in the right order, where our bar is 85%. All ten that measure over 300 µΩ cm came out at 0.4 to 0.7 of that. Only one of the 93 held nitrogen, and none was a boride or phosphide of an early transition metal.", "cautions": ["Some of these results are doubtful; see the notes after them."], "at_300_k_microohm_cm": 167.0, "at_other_broadenings_microohm_cm": {"0.05 eV": 166.0, "0.2 eV": 166.0, "0.4 eV": 155.0}, "notes_on_the_results": {"cautions": ["In this cell, Bragg reflections are stronger than in most of our glasses, and such partial order can lower the resistivity.", "Among the checked alloys that were calculated at 100 to 200 µΩ cm, one constant did as well as this method (22%), so a small difference from another such alloy may not be real."]}}, "density_of_states": {"method": "Our sums over the same levels, in r²SCAN without spin, by our plane-wave PAW DFT code, each broadened by exp(−x²/s²) with s = 0.15 eV, and counting both spins.", "known_error": "It wasn't checked against measurements. A measured Sommerfeld coefficient is larger than the bare one, by the electrons' coupling to vibrations and spins.", "at_the_fermi_level_per_ev_and_atom": 0.53}, "run_times": ["r²SCAN ground state and Kubo–Greenwood sums in our DFT code (98 atoms): 278 s on 16 vCPUs (AMD EPYC)."]}